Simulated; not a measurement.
{"formula": "FeCo8", "space_group": "I4/mmm", "property": "optical response and colour of a metal", "method": {"name": "r²SCAN", "program": "dft", "known_error": "In our tests on 21 metals, its reflectance near 633 nm missed the measured one by 4 percentage points in the median, but by 19 to 28 in copper, TiN and AuAl₂, and in an earlier test by 38 in VN."}, "notes": ["The spectrum is that of independent particles, without local fields or spin–orbit coupling. The free electrons' damping isn't calculated, but taken as 0.1 eV. The transitions between bands are smeared by 0.1 eV, and their lifetimes, which would smooth peaks and dips, are left out.", "A reflectance is a flat surface's at normal incidence, and the colour is that of its mirror reflection in daylight. They and ε are means over polarisations. The film is free-standing and has that mean ε, and the sunlight is AM1.5G. The sphere is far smaller than the wavelength, and a value for a range is a mean over photon energy. The dip is the lowest clear local minimum from 390 to 750 nm, and its place is only rough.", "These are the figures of the magnetic order that is given, and can change much with that order. The plasma energy and colour can be far off if the moments are false.", "The lowest plasmon is taken as the first energy at which ε₁ rises through zero with an ε₂ under 2, or under 5 if that zero is sharp. The strongest peak of energy loss can lie far higher. Over 8 eV ε₁ often grazes zero, so the plasmon can be many eV wide, and another zero could have counted. Its energy hasn't been tested against measurement.", "The remaining notes are on the crystal's structure and ground state.", "r²SCAN puts the magnetic metals Cr, Fe and Co too low in energy beside many of their compounds, so one that has been made can seem unstable, most of all where that element is among its competing phases.", "r²SCAN can give a metal moments that are too large, or that the real one lacks, and can choose the wrong order."], "structure": {"cell": {"a": 7.482, "c": 3.523}, "sites": [["Fe", "2a", 0, 0, 0], ["Co", "8h", 0.3308, 0.3308, 0], ["Co", "8i", 0.3369, 0, 0]], "relaxed_in": "r²SCAN", "starting_structure": "a calculated one from the Open Quantum Materials Database"}, "values": {"unscreened_plasma_energy_of_free_electrons_eV": 7.15, "least_unscreened_plasma_energy_over_polarisations_eV": 7.05, "polarisation_of_plasmon_and_onset": "none, as they are those of the mean ε", "lowest_plasmon_eV": 12.2, "interband_onset_eV": null, "reflectance_percent": {"450 nm": 55, "550 nm": 63, "633 nm": 65, "650 nm": 65}, "permittivity_at_633_nm": {"ε1": -9.3, "ε2": 23}, "dip_in_reflectance": {"wavelength_nm": 440, "reflectance_percent": 54}, "interband_ε2": {"0.5 eV": 52, "0.75 eV": 30, "1 eV": 24, "1.25 eV": 21, "1.5 eV": 22, "2 eV": 22, "3 eV": 17, "5 eV": 4.2}, "plasmonic_quality_−ε1/ε2_at_633_nm": 0.4, "colour_CIELAB": {"L*": 83, "a*": -1, "b*": 7, "C*": 7}, "sunlight_absorbed_by_an_opaque_piece_percent": 30, "daylight_through_a_10_nm_film_percent": 21, "width_of_hyperbolic_range_eV": 0.0, "absorption_of_a_small_sphere_in_water_um2_per_um3": {"400 to 700 nm": 14, "700 to 1350 nm": 4.3}, "mean_interband_ε2_from_800_to_2500_nm": 28}, "ground_state": {"method": "r²SCAN", "program": "dft", "energy_above_hull_meV_per_atom": 44, "magnetic_order": "ferromagnetic"}, "notes_on_the_results": {"notes": ["The free electrons' plasma energy is 7.15 eV (7.1 across c and 7.3 along c). With the transitions between bands, the lowest plasmon lies at 12.20 eV, where the mean ε₁ rises through zero and ε₂, with the free electrons' part, is 1.7.", "Up to 8 eV, the mean ε₂ of the transitions between bands has a local peak of 5.5 at 7.4 eV. It is already over 1 at 0.3 eV, the lowest energy that is looked at, so no onset is given. A clear window, in which it stays under 1 just above the plasmon, is looked for only where the plasmon lies under 5 eV.", "The absorption of a small sphere of it in water has no strong, clear peak between 0.5 and 5 eV, but rises to 121 μm² per μm³ by 5 eV. The sphere's plasmon needs ε₁ near −3.5 and a small ε₂."]}, "run_times": {"this_property": ["r²SCAN single point with independent-particle optics (9 atoms, 1,029 k-points, 78 empty bands, spin-polarised): 19 min on 4 vCPUs (AMD EPYC)."]}}